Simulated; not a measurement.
{"formula": "SrLaMnTaO6", "space_group": "Pc", "property": "electronic permittivity and Born charges", "method": {"name": "HSE06 perturbation theory, with the ions held, on the structure from r²SCAN+U (U = 1.7 eV on Mn), in its magnetic order and averaged over that order's domains", "program": "dft", "known_error": "In our tests of HSE06 on 15 magnetic insulators, beside four in which it gave no value or didn't finish, the electronic permittivity was typically 6% from the measured one, and no crystal's mean error was much over 10%, except in two compounds of Eu, whose values were 20 and 51% too high."}, "notes": ["The indices and the reflectance, at normal incidence, hold well below the gap and above the vibrations, and the polarisability is by Clausius and Mossotti's relation. A single permittivity is a mean over directions, and the single index and the reflectance follow from the mean electronic permittivity. The principal indices are listed lowest first, and the birefringence is their spread.", "Tensors have x along a and y in the plane of a and b, and a Born tensor is that of the atom at its site's listed position, with a row for each direction of the field. An element's sites are numbered in the structure's order.", "The structure's stability wasn't tested in HSE06.", "The values leave out spin–orbit coupling.", "The remaining notes are on the crystal's structure and ground state.", "In our tests on oxides of divalent Mn or Ni, the gap in r²SCAN with a U was mostly too narrow, by up to 1.8 eV.", "r²SCAN+U can choose the wrong magnetic order, or give one to a crystal that really has none."], "structure": {"cell": {"a": 5.681, "b": 5.791, "c": 9.863, "beta": 125.13}, "sites": [["Sr", "2a", 0, 0.2137, 0], ["La", "2a", 0.4795, 0.2973, 0.4973], ["Mn", "2a", 0.2414, 0.2455, 0.7498], ["Ta", "2a", 0.7424, 0.2467, 0.2502], ["O", "2a", 0.0751, 0.0564, 0.2978], ["O", "2a", 0.4303, 0.4508, 0.2131], ["O", "2a", 0.5089, 0.038, 0.7021], ["O", "2a", 0.5799, 0.2793, 0.0124], ["O", "2a", 0.8865, 0.2251, 0.4894], ["O", "2a", 0.9933, 0.48, 0.7975]], "relaxed_in": "r²SCAN+U (U = 1.7 eV on Mn)", "starting_structure": "a calculated one from the Materials Project"}, "values": {"electronic_permittivity": 4.22, "refractive_index": 2.05, "principal_refractive_indices": [2.043, 2.055, 2.066], "birefringence": 0.023, "reflectance_below_the_gap": 0.119, "electronic_polarisability_Å3_per_formula_unit": 16.4, "electronic_permittivity_tensor": [[4.25, 0, 0.03], [0, 4.22, 0], [0.03, 0, 4.19]], "born_charges_e": [{"site": "Sr", "mean": 2.52, "tensor": [[2.59, 0.13, 0.05], [0.07, 2.52, 0.03], [-0.05, 0.08, 2.46]]}, {"site": "La", "mean": 4.18, "tensor": [[4.34, 0.26, 0.2], [0.28, 4.15, 0], [-0.07, 0.22, 4.05]]}, {"site": "Mn", "mean": 2.7, "tensor": [[2.67, 0.16, -0.21], [-0.1, 2.73, 0.06], [0.16, 0.08, 2.69]]}, {"site": "Ta", "mean": 6.31, "tensor": [[6.36, 0.12, 0.01], [0.23, 6.25, -0.21], [0.22, -0.02, 6.31]]}, {"site": "O1", "mean": -2.62, "tensor": [[-3.2, 0.68, -0.45], [0.72, -2.61, -0.05], [-0.51, -0.1, -2.05]]}, {"site": "O2", "mean": -2.58, "tensor": [[-3.07, 0.85, 0.03], [0.79, -2.61, 0.3], [-0.01, 0.25, -2.05]]}, {"site": "O3", "mean": -2.66, "tensor": [[-2.44, 0.77, -0.08], [0.82, -3.48, 0.64], [-0.08, 0.64, -2.08]]}, {"site": "O4", "mean": -2.6, "tensor": [[-1.89, 0.09, 0.33], [0.12, -2.19, 0.26], [0.31, 0.3, -3.7]]}, {"site": "O5", "mean": -2.65, "tensor": [[-2.66, 0.18, 0.53], [0.19, -1.72, 0.13], [0.5, 0.09, -3.57]]}, {"site": "O6", "mean": -2.6, "tensor": [[-2.7, 0.81, -0.42], [0.82, -3.04, 0.14], [-0.46, 0.15, -2.06]]}]}, "ground_state": {"method": "r²SCAN+U", "program": "dft", "energy_above_hull_meV_per_atom": 0, "magnetic_order": "antiferromagnetic"}, "run_times": {"this_property": ["HSE06 single point (40 atoms, 9 k-points, spin-polarised): 2.8 min on 16 vCPUs (Intel Xeon).", "HSE06 DFPT permittivity and Born charges with their ground state (40 atoms, 9 k-points, further k-points of its own for the field's response, spin-polarised): 11 min on 32 vCPUs (AMD EPYC).", "Together these used 6.5 vCPU-hours."]}}